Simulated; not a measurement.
{"formula": "Y2AuZn", "space_group": "Pm", "property": "Bader charges", "method": {"name": "r²SCAN, with Bader's analysis of the density", "program": "our DFT code", "known_error": "In our tests on over 100 crystals, our DFT code's and VASP's mean charges of an element differed by 0.01 e in the median, and by about 0.3 e at most, in perchlorates, where our DFT code's match a calculation with all the electrons."}, "notes": ["A Bader charge is not an oxidation state: in a salt it's usually smaller, and in an alloy it also counts how the atoms share the space.", "Our own script averages the atoms' charges, and gives any maximum of the density on a bond between two like atoms of a non-metal or metalloid to those atoms.", "Electrons between the atoms, as in an electride, count as an atom's unless the density has a maximum there.", "The values leave out spin–orbit coupling."], "structure": {"cell": {"a": 3.748, "b": 4.588, "c": 5.617, "beta": 103.29}, "sites": [["Y", "1a", 0, 0, 0], ["Y", "1b", 0.236, 0.5, 0.5623], ["Au", "1a", 0.6829, 0, 0.435], ["Zn", "1b", 0.5533, 0.5, 0.1179]], "relaxed_in": "r²SCAN", "starting_structure": "a calculated one from the Alexandria database"}, "values": {"mean_charges_e": {"Y": 1.62, "Au": -1.99, "Zn": -1.25}, "mean_basin_volumes_Å3": {"Y": 17.2, "Au": 32.9, "Zn": 26.7}}, "ground_state": {"method": "r²SCAN", "program": "our DFT code", "energy_above_hull_meV_per_atom": 20, "magnetic_order": "none"}, "run_times": {"this_property": ["Our DFT code, r²SCAN single point with Bader charges (4 atoms, 2,304 k-points): 47 s on 16 vCPUs (Intel Xeon)."]}}